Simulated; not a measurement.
{"formula": "Au2Ge2Bi", "space_group": "I4/mmm", "property": "plasma frequency and Fermi velocity", "method": {"name": "r²SCAN", "program": "The DFT code and BoltzTraP2 26.3.1", "known_error": "In our tests on 28 metals, its plasma frequencies missed the measured ones by 13% in the median and were mostly too high, most of all in the magnets Fe and FeSn, at 1.7 and 2.6 times the measured."}, "notes": ["BoltzTraP2 interpolated the bands from 525 irreducible k-points. The sums over the Fermi surface are at 300 K, without spin–orbit coupling. The plasma frequency is Drude's, unscreened. All electrons are taken to have one mean free path λ, which isn't calculated. Correlations that make electrons heavier are left out."], "structure": {"cell": {"a": 4.173, "c": 12.23}, "sites": [["Au", "4e", 0, 0, 0.3883], ["Ge", "4d", 0, 0.5, 0.25], ["Bi", "2a", 0, 0, 0]], "relaxed_in": "r²SCAN", "starting_structure": "a calculated one from the Alexandria database"}, "values": {"plasma_frequency_eV": 5.74, "rms_fermi_velocity_1e5_m_per_s": 8.19, "resistivity_times_mean_free_path_1e-16_ohm_m2": 13.7, "lowest_plasma_frequency_eV": 3.85, "highest_plasma_frequency_eV": 6.48, "resistivity_times_mean_free_path_along_best_axis_1e-16_ohm_m2": 11.2, "resistivity_times_mean_free_path_along_worst_axis_1e-16_ohm_m2": 24.1}, "ground_state": {"method": "r²SCAN", "program": "dft", "energy_above_hull_meV_per_atom": 172, "magnetic_order": "none"}, "notes_on_the_results": {"notes": ["The plasma frequency is 6.48 eV in the ab plane and 3.85 along c, with a root mean square of 5.74. On their own k-mesh, these sums have 0.40 states per eV and atom at the Fermi level.", "The resistivity times λ is 11.2 × 10⁻¹⁶ Ω m² in the ab plane and 24.1 along c, with a harmonic mean of 13.7."]}, "run_times": {"this_property": ["r²SCAN single point with band energies, 4 runs (5 atoms, 400 k-points): from 7 s (bands at 87 k-points) to 19 s (bands at 320 k-points) on 4 vCPUs (AMD EPYC), summing to 50 s.", "r²SCAN single point with band energies (5 atoms, 400 k-points, bands at 525 k-points): 7 s on 16 vCPUs (AMD EPYC).", "BoltzTraP2, band interpolation and Boltzmann transport, 3 runs (5 atoms, 5 bands): from 13 s (180 irreducible k-points) to 16 s (525 irreducible k-points) on 4 vCPUs, summing to 45 s.", "Together these used 8.2 vCPU-minutes."]}}